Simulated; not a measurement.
{"title": "Cl* + H* → HCl(g), at two bonded surface atoms (In–Cl and As–H) on InAs(110)", "sort": "recombinative desorption", "process": "epitaxy on InAs from the vapour, or its doping, pretreatment or contamination", "equation": "Cl* + H* → HCl(g)", "surface": "InAs(110): unreconstructed, and the face of cleavage rather than the usual one of growth. It is clean but for the reacting site. The site is two bonded surface atoms (In and As), of which the first bears Cl and the second H. In the equation, * marks a group on the surface.", "series": [{"series": "recombinative desorption, as the reaction changes (crystal: InAs; face: (110); cover of the other sites: none; site: two bonded surface atoms)", "what_changes": "the reaction", "here": "Cl* + H* → HCl(g), at two bonded surface atoms (In–Cl and As–H)"}, {"series": "recombinative desorption, as the crystal changes (reaction: Cl* + H* → HCl(g); face: (110); cover of the other sites: none; site: two bonded surface atoms)", "what_changes": "the crystal", "here": "InAs, at two bonded surface atoms (In–Cl and As–H)"}, {"series": "recombinative desorption, as the site changes (reaction: Cl* + H* → HCl(g); crystal: InAs; face: (110); cover of the other sites: none)", "what_changes": "the site", "here": "at two bonded surface atoms (In–Cl and As–H)"}], "method": {"slab": "The slab has 5 atomic layers, and was built at the bulk's r²SCAN+rVV10 lattice constants. Its lowest layer is held, as is the underside's ending of H. The top's reconstruction and cover were chosen, and weren't tested against others. For this record DFT relaxed all but the 24 held atoms of the slab's 74 (In₃₀As₃₀H₁₃Cl), in a periodic cell of 12.90 by 12.17 Å at 90° (1.57 nm²) that is 25 Å high.", "dft": "Plane-wave PAW DFT in our DFT code, with a cutoff of 510 eV (around which the plane waves fade out), a 2×2 mesh of k-points shifted from Γ by 0.5 and 0.5 of a step, Gaussian smearing of 0.02 eV and a dipole correction. Each gas is one molecule in a box, at the same cutoff. Structures were converged on r²SCAN+rVV10's own forces, to 0.03 eV/Å unless a doubt says otherwise, by our optimiser, in which a learned potential only chooses the next point. Each energy is then a single point with a search for lower electronic states, magnetic ones included. The values in HSE06-D3(BJ), rev-vdW-DF2, RPBE and ωB97M-V are such single points on r²SCAN+rVV10's structures, and not those methods' own minima or saddles. RPBE has no dispersion term, so can put a state that dispersion binds, as it does a large adsorbed molecule, far too high.", "search": "Paths were searched with the potential PET-MAD (PET-MAD-S 1.6, learned from r²SCAN without spin), with D3(BJ) added. From 1 choice of reacting atoms it relaxed 95 poses with the bonds half made, tried to climb from 1 of them to saddles, and drove the bonds from 10 other starts, and found 11 paths, repeats included. One of the lowest paths was then tried in DFT. Each saddle has a negative curvature in DFT, and was followed down on both sides. A lower path, or another reaction altogether, may exist.", "zero_point_terms": "They are harmonic, from the vibrations of 8 atoms at and around the reacting bonds, with all the others held. Each is for r²SCAN+rVV10's own states, and needn't suit a method whose value is between others.", "warnings": "The optimiser's points go through the program's interface for dynamics, which can warn of a trajectory's energy whenever the search jumps to an unrelated structure. A real change of electronic state at a given structure shows against its single point, and is then listed as a doubt."}, "known_errors": ["This sort of step missed our check against measurements. Against 6 measured barriers to the desorption of H₂ from Si, Ge and diamond, and of HCl and HBr from Ge, with zero-point terms added and the lowest of our mechanisms for each, r²SCAN+rVV10 was off by 0.33 eV on average (15% of their mean size), and too high in 4. On the same structures the error was 0.34 eV (15%) in HSE06-D3(BJ), 0.43 eV (19%) in rev-vdW-DF2, 0.49 eV (21%) in RPBE. Of 8 differences over 0.3 eV between those cases, r²SCAN+rVV10 had the right sign in 8, and was off by 0.63 eV (39%) on average. Most of the references rest on desorption peaks with an assumed prefactor, and are uncertain by about 15%. The largest misses, on diamond, are each for one mechanism. ", "In 94 random steps of this kind, a second search with two to four times the tries found a path more than 0.1 eV lower, or one with no barrier, in 6, where barriers averaged 1.0 eV. Six slower ones hadn't ended, and neither search can find a mechanism that wasn't among its routes.", "On our structures, mostly of non-metals, VASP's single points repeated 133 of r²SCAN+rVV10's barriers to 0.008 eV on average (1% of their mean size), and 159 reaction energies to 0.012 eV (1%). A finer k-mesh moved such values by under 0.01 eV on average (under 1%), and by 0.17 eV at most.", "Energies are electronic ones, extrapolated to no smearing, with no zero-point, thermal or entropy terms and no spin–orbit coupling. They hold for this slab and coverage, and the slab's size wasn't varied for this case."], "reacting_bonds": {"site_and_mechanism": "the two groups join and leave", "bonds_to_form": ["Cl74–H73"], "bonds_to_break": ["As4–H73"], "bonds_free_to_break_or_stay": ["In8–Cl74"]}, "outcome": "One saddle was found on the path.", "values": [{"quantity": "barrier", "definition": "The energy of the saddle less that of the surface before the step.", "eV": {"r²SCAN+rVV10": 1.21, "HSE06-D3(BJ)": 1.29, "rev-vdW-DF2": 1.15, "RPBE": 1.14, "ωB97M-V": 1.52}, "agreement": "The slab's 4 methods with dispersion span 0.37 eV, or 31% of r²SCAN+rVV10's value.", "zero_point_term_to_add_eV": {"r²SCAN+rVV10": -0.09}}, {"quantity": "reverse barrier", "definition": "The energy of the saddle less that of the path's end.", "eV": {"r²SCAN+rVV10": 0.33, "HSE06-D3(BJ)": 0.4, "rev-vdW-DF2": 0.36, "RPBE": 0.41, "ωB97M-V": 0.6}, "agreement": "The slab's 4 methods with dispersion span 0.27 eV, or 82% of r²SCAN+rVV10's value.", "zero_point_term_to_add_eV": {"r²SCAN+rVV10": -0.08}}, {"quantity": "reaction energy", "definition": "The energy of the products apart less that of the surface before the step. It's negative where the step releases energy. The surface after is the lowest of 2 relaxed forms.", "eV": {"r²SCAN+rVV10": 1.22, "HSE06-D3(BJ)": 1.25, "rev-vdW-DF2": 1.03, "RPBE": 0.68, "ωB97M-V": 1.26}, "agreement": "The slab's 4 methods with dispersion agree on the sign, and span 0.23 eV, or 19% of r²SCAN+rVV10's value. RPBE, without dispersion, has the same sign as r²SCAN+rVV10.", "zero_point_term_to_add_eV": {"r²SCAN+rVV10": -0.04}}, {"quantity": "reaction energy before anything leaves", "definition": "The energy of the path's end less that of the surface before the step.", "eV": {"r²SCAN+rVV10": 0.88, "HSE06-D3(BJ)": 0.89, "rev-vdW-DF2": 0.78, "RPBE": 0.74, "ωB97M-V": 0.92}, "agreement": "The slab's 4 methods with dispersion agree on the sign, and span 0.14 eV, or 16% of r²SCAN+rVV10's value. RPBE, without dispersion, has the same sign as r²SCAN+rVV10.", "zero_point_term_to_add_eV": {"r²SCAN+rVV10": -0.01}}, {"quantity": "desorption energy of what leaves", "definition": "The energy of the products apart less that of the path's end. It includes the surface's relaxation afterwards, and no barrier to it was searched for.", "eV": {"r²SCAN+rVV10": 0.33, "HSE06-D3(BJ)": 0.36, "rev-vdW-DF2": 0.25, "RPBE": -0.06, "ωB97M-V": 0.35}, "agreement": "The slab's 4 methods with dispersion agree on the sign, and span 0.11 eV, or 33% of r²SCAN+rVV10's value. RPBE, without dispersion, has the opposite sign to r²SCAN+rVV10.", "zero_point_term_to_add_eV": {"r²SCAN+rVV10": -0.03}}], "rate_constants": {"about": "log₁₀ of rates in s⁻¹ over one saddle at one site, by harmonic transition-state theory. Each takes its method's energies, and r²SCAN+rVV10's quantum vibrations of the atoms that the zero-point terms cover, with those under 50 cm⁻¹ raised to that. The spread is that of the methods with dispersion. It isn't the whole error, since tunnelling, other paths, anharmonic motion and the other atoms' entropy are left out. None is given where a barrier is too low for the theory, or from a molecule that the method binds by under 3kT. They haven't been checked against measurements, and aren't rates of growth or etching.", "tables": [{"of": "From the surface before the step over the saddle.", "rates": [{"celsius": 400, "log10_per_second": {"r²SCAN+rVV10": 4.3, "HSE06-D3(BJ)": 3.7, "rev-vdW-DF2": 4.8, "RPBE": 4.8, "ωB97M-V": 2.0}, "spread_in_decades": 2.8}, {"celsius": 550, "log10_per_second": {"r²SCAN+rVV10": 5.9, "HSE06-D3(BJ)": 5.4, "rev-vdW-DF2": 6.3, "RPBE": 6.3, "ωB97M-V": 4.0}, "spread_in_decades": 2.3}, {"celsius": 700, "log10_per_second": {"r²SCAN+rVV10": 7.0, "HSE06-D3(BJ)": 6.6, "rev-vdW-DF2": 7.3, "RPBE": 7.3, "ωB97M-V": 5.4}, "spread_in_decades": 1.9}]}, {"of": "Backwards from the path's end over the saddle. The molecule can desorb instead, so this doesn't rank gases by how readily they react.", "rates": [{"celsius": 400, "log10_per_second": {"r²SCAN+rVV10": 9.7, "HSE06-D3(BJ)": 9.1, "rev-vdW-DF2": 9.4, "RPBE": null, "ωB97M-V": 7.7}, "spread_in_decades": 2.0}, {"celsius": 550, "log10_per_second": {"r²SCAN+rVV10": 10.0, "HSE06-D3(BJ)": 9.6, "rev-vdW-DF2": 9.8, "RPBE": null, "ωB97M-V": 8.4}, "spread_in_decades": 1.6}, {"celsius": 700, "log10_per_second": {"r²SCAN+rVV10": 10.2, "HSE06-D3(BJ)": 9.9, "rev-vdW-DF2": null, "RPBE": null, "ωB97M-V": 8.8}}]}]}, "states": {"about": "All of these are r²SCAN+rVV10's, unless a key names another method. An atom's number is its place in the cell, and a bonded neighbour is any atom within about 1.3 times the sum of the covalent radii, which at a saddle can be a mere contact. Energies count from the surface before the step, with any arriving gas far away. An imaginary wavenumber is from DFT's curvature along a direction that the optimiser's model gave, so its size is a lower limit. Stiff vibrations are the harmonic ones above 1300 cm⁻¹, of the atoms around the reacting bonds alone. A slab's gap and edges are those of the whole thin slab at its k-points, surface states and underside included, so they aren't the material's own. Those points omit Γ, so they can overstate even the slab's gap, and serve only to compare states. Where a molecule has no bound empty level, its LUMO is a state of its box. The dipole is the whole cell's, and is positive where its positive end is on top.", "in_order": [{"state": "the surface before the step", "is": "a minimum", "energy_eV": 0.0, "lengths_Å": {"Cl74–H73": 4.45, "As4–H73": 1.51, "In8–Cl74": 2.39}, "stiff_vibrations_per_cm": [2186], "bonded_neighbours_Å": {"As4": "H73 1.51, In7 2.63, In16 2.65, In8 2.73", "In8": "Cl74 2.39, As5 2.61, As20 2.63, As4 2.73", "H73": "As4 1.51", "Cl74": "In8 2.39"}, "bader_charges_e": {"As4": -0.35, "In8": 1.03, "H73": -0.21, "Cl74": -0.65}, "gap_eV": {"r²SCAN+rVV10": 1.83, "HSE06-D3(BJ)": 2.19}, "band_edges_from_the_vacuum_eV": {"r²SCAN+rVV10": {"highest_filled": -5.65, "lowest_empty": -3.82}, "HSE06-D3(BJ)": {"highest_filled": -5.82, "lowest_empty": -3.63}}, "dipole_e_Å": -0.14}, {"state": "the path's start", "is": "a minimum", "energy_eV": 0.0, "lengths_Å": {"Cl74–H73": 4.5, "As4–H73": 1.51, "In8–Cl74": 2.39}}, {"state": "the saddle", "is": "a saddle", "energy_eV": 1.21, "lengths_Å": {"Cl74–H73": 1.67, "As4–H73": 1.74, "In8–Cl74": 2.63}, "angles_deg": {"As4–H73–Cl74": 143, "In8–Cl74–H73": 69}, "imaginary_wavenumber_per_cm": 655, "bonded_neighbours_Å": {"As4": "H73 1.74, In7 2.60, In16 2.64, In8 2.65", "In8": "As20 2.60, As5 2.61, As4 2.65, Cl74 2.63", "H73": "Cl74 1.67, As4 1.74", "Cl74": "H73 1.67, In8 2.63"}, "bader_charges_e": {"As4": -0.71, "In8": 0.91, "H73": 0.18, "Cl74": -0.53}, "gap_eV": {"r²SCAN+rVV10": 1.83, "HSE06-D3(BJ)": 2.18}, "dipole_e_Å": -0.11}, {"state": "the path's end", "is": "a minimum", "energy_eV": 0.88, "lengths_Å": {"Cl74–H73": 1.29, "As4–H73": 3.31, "In8–Cl74": 2.98}, "stiff_vibrations_per_cm": [2885], "bonded_neighbours_Å": {"As4": "In7 2.61, In8 2.62, In16 2.65", "In8": "As20 2.60, As5 2.61, As4 2.62, Cl74 2.98", "H73": "Cl74 1.29", "Cl74": "H73 1.29, In8 2.98"}, "bader_charges_e": {"As4": -0.73, "In8": 0.8, "H73": 0.31, "Cl74": -0.3}, "gap_eV": {"r²SCAN+rVV10": 1.81, "HSE06-D3(BJ)": 2.15}, "dipole_e_Å": 0.3}, {"state": "the surface after the step", "is": "a minimum", "bonded_neighbours_Å": {"As4": "In7 2.61, In8 2.61, In16 2.65", "In8": "As20 2.60, As5 2.61, As4 2.61"}, "bader_charges_e": {"As4": -0.68, "In8": 0.74}, "gap_eV": {"r²SCAN+rVV10": 1.79, "HSE06-D3(BJ)": 2.13}, "band_edges_from_the_vacuum_eV": {"r²SCAN+rVV10": {"highest_filled": -5.36, "lowest_empty": -3.57}, "HSE06-D3(BJ)": {"highest_filled": -5.51, "lowest_empty": -3.38}}, "dipole_e_Å": 0.12}, {"state": "the leaving gas", "is": "a molecule of HCl", "lengths_Å": {"Cl74–H73": 1.28}, "stiff_vibrations_per_cm": [2971], "bonded_neighbours_Å": {"H73": "Cl74 1.28", "Cl74": "H73 1.28"}, "bader_charges_e": {"H73": 0.29, "Cl74": -0.29}, "homo_lumo_gap_eV": {"r²SCAN+rVV10": 7.77, "HSE06-D3(BJ)": 8.29}}]}, "structures": {"about": "Positions in Å of the reacting groups and the atoms that hold them, with the vacuum along +z. The slab is periodic in its plane, so two bonded atoms may be printed a cell apart. The minima and saddles are r²SCAN+rVV10's.", "the path's start": "As4 2.19 4.60 15.85; As5 6.47 4.20 16.33; In7 -0.21 5.64 15.55; In8 4.56 5.95 15.98; In16 2.17 2.89 13.81; As20 4.32 7.48 13.85; H73 2.04 3.63 17.00; Cl74 4.30 7.44 17.82", "the saddle": "As4 2.13 4.37 15.99; As5 6.45 4.25 16.29; In7 -0.10 5.63 15.52; In8 4.38 5.73 15.71; In16 2.16 2.79 13.87; As20 4.32 7.56 13.86; H73 2.70 5.00 17.51; Cl74 3.62 6.22 18.18", "the path's end": "As4 2.16 4.27 16.28; As5 6.46 4.25 16.27; In7 0.00 5.54 15.55; In8 4.33 5.60 15.60; In16 2.15 2.96 13.97; As20 4.30 7.52 13.84; H73 3.23 6.60 18.39; Cl74 4.21 7.34 18.02"}, "run_times": ["relaxations with the learned potential PET-MAD and D3(BJ) (74 atoms): 35 s on 8 vCPUs (AMD EPYC).", "search for the step's paths with the learned potential PET-MAD and D3(BJ) (74 atoms): 454 s on 16 vCPUs (AMD EPYC).", "r²SCAN+rVV10 relaxation in our DFT code, with the learned potential PET-MAD choosing the steps, 3 runs (72 to 74 atoms): 85 to 222 s each on 16 vCPUs (Intel Xeon).", "r²SCAN+rVV10 single point in our DFT code, with a search for lower electronic states, 7 runs (72 to 74 atoms): 110 to 425 s each on 16 vCPUs (AMD EPYC, AMD EPYC 9755, Intel Xeon, Intel Xeon 6975P-C).", "r²SCAN+rVV10 search for saddles and their ends in our DFT code, with the learned potential PET-MAD choosing the steps (74 atoms): 886 s on 16 vCPUs (Intel Xeon).", "r²SCAN+rVV10 relaxation of a molecule in our DFT code, with the learned potential PET-MAD choosing the steps (2 atoms): 12 s on 8 vCPUs (AMD EPYC).", "r²SCAN+rVV10 single point of a molecule in our DFT code, with a search for lower electronic states (2 atoms): 78 s on 8 vCPUs (Intel Xeon).", "rev-vdW-DF2 single point of a molecule in our DFT code, with a search for lower electronic states (2 atoms): 13 s on 8 vCPUs (AMD EPYC).", "RPBE single point of a molecule in our DFT code, with a search for lower electronic states (2 atoms): 7 s on 8 vCPUs (AMD EPYC).", "HSE06-D3(BJ) single point of a molecule in our DFT code, with a search for lower electronic states (2 atoms): 13 s on 8 vCPUs (AMD EPYC).", "ωB97M-V single point of a molecule in our DFT code, with a search for lower electronic states (2 atoms): 44 s on 8 vCPUs (Intel Xeon).", "rev-vdW-DF2 single point in our DFT code, with a search for lower electronic states (74 atoms): 239 s on 16 vCPUs (Intel Xeon).", "RPBE single point in our DFT code, with a search for lower electronic states (74 atoms): 64 s on 16 vCPUs (AMD EPYC).", "HSE06-D3(BJ) single point in our DFT code, with a search for lower electronic states (74 atoms): 30 s on one H100.", "ωB97M-V single point in our DFT code, with a search for lower electronic states (74 atoms): 74 s on one H100.", "rev-vdW-DF2 single points on 3 structures in our DFT code, with a search for lower electronic states (74 atoms): 521 s on 16 vCPUs (Intel Xeon).", "RPBE single points on 3 structures in our DFT code, with a search for lower electronic states (74 atoms): 366 s on 16 vCPUs (AMD EPYC 9755).", "HSE06-D3(BJ) single points on 3 structures in our DFT code, with a search for lower electronic states (74 atoms): 83 s on one H100.", "ωB97M-V single points on 3 structures in our DFT code, with a search for lower electronic states (74 atoms): 204 s on one H100.", "r²SCAN+rVV10 force constants by finite differences in our DFT code, 4 runs (72 to 74 atoms): 456 to 1,873 s each on 16 vCPUs (AMD EPYC, Intel Xeon, Intel Xeon 6975P-C).", "r²SCAN+rVV10 force constants by finite differences in our DFT code (2 atoms): 84 s on 8 vCPUs (Intel Xeon)."]}